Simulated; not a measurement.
{"formula": "V2Co2Pt", "space_group": "P4/mbm", "property": "magnetocrystalline anisotropy and orbital moments", "method": {"name": "r²SCAN with spin–orbit coupling, in the projected form, by second variation, summed by tetrahedra, without the spins' canting", "program": "dft", "known_error": "On 20 ferromagnetic metals in our tests, given their measured structures and orders, it had the measured easy direction for 16 and the anisotropy constant within a factor of two for 10, but another order can reverse its sign. r²SCAN has no unique form for spins that can tilt. On 60 random magnets with small cells, in the DFT code but with smearing, older PAW data and coarser k-meshes, the spin–orbit part in its multicollinear form, which we trust less, differed from the projected form's by a median of 21%, and had the other sign for 6."}, "notes": ["The anisotropy is for 0 K, and includes the dipolar energy. We haven't tested the orbital moments against measurements.", "The remaining notes are on the crystal's structure and ground state.", "r²SCAN puts the magnetic metals Cr, Fe and Co too low in energy beside many of their compounds, so one that has been made can seem unstable, most of all where that element is among its competing phases.", "r²SCAN can give a metal moments that are too large, or that the real one lacks, and can choose the wrong order."], "caution": "Some of these results are doubtful; see the notes after them.", "values": {"anisotropy_constant_MJ_per_m3": -0.29, "anisotropy_energy_meV_per_magnetic_atom": -0.055, "easy_plane_at_right_angles_to": "c", "direction_is_clear_of_the_k_point_error": false, "orbital_moments_μB": {"spins along c": {"Co": 0.019}, "spins along [110]": {"Co": 0.022}}}, "structure": {"cell": {"a": 6.658, "c": 2.76}, "sites": [["V", "4g", 0.1705, 0.6705, 0], ["Co", "4h", 0.3709, 0.8709, 0.5], ["Pt", "2b", 0, 0, 0.5]], "relaxed_in": "r²SCAN", "starting_structure": "a calculated one from the Alexandria database"}, "ground_state": {"method": "r²SCAN", "program": "dft", "energy_above_hull_meV_per_atom": 84, "magnetic_order": "antiferromagnetic", "kind_of_order_is_decided_in_this_method": false}, "notes_on_the_results": {"notes": ["In the calculated order, spins are parallel out to 3.68 Å, and opposed in all of the Co–Co pairs at 3.70 Å and in all at 4.61 Å. The real crystal's pattern can be another.", "Spin–orbit coupling is added to the collinear state by second variation. In r²SCAN the spin moments within atomic spheres are Co ±0.74 μB.", "The spins come out lying in the plane at right angles to c. Along c they cost 0.055 meV per magnetic atom more, so K = −0.288 MJ/m³, to within about 0.174 from the k-points and how they are summed. K is too near its error, so which direction is easier isn't settled.", "In meV per magnetic atom, the energy along [110] less that along c is made of +0.0077 from spin–orbit coupling in second variation with smearing, −0.0666 from removing the smearing and +0.0038 from the dipolar fields between the atoms (without a sample's shape). Half the change in each element's spin–orbit energy is V +0.0199, Co +0.0479, Pt −0.0572. That splits what two elements cause together equally between them, and would add up to the first part if second order were exact. The shares leave out what removing the smearing adds, so they are at best a rough guide to which element causes the anisotropy.", "Orbital moments are means over a site's atoms, projected on orthogonalised (Löwdin) atomic orbitals, in second variation, and positive where parallel to the atom's spin.", "The elements' parts nearly cancel, so second variation may be far off a self-consistent result.", "The dipolar part is summed over the spin density of the run without spin–orbit coupling. It leaves out each atom's field on itself, taking an atom to be all the points that lie nearest to it.", "In its projected form, r²SCAN sees the spin density only along the direction that is being tested, so a tilt of the spins away from that direction has no exchange field. Symmetry lets the spins cant when they lie along some of these directions. The projected form leaves out the energy of that canting, which can exceed the whole anisotropy, and reverse its sign.", "By the DFT code's own check, second variation's spin–orbit part may be off even in sign, through terms of higher order in the coupling or too coarse a k-mesh.", "The finest k-mesh has 8,748 points. The directions' energies are summed on it by tetrahedra, which have no smearing but converge more slowly with the k-mesh. The density, the spin and orbital moments and the elements' shares have a Gaussian smearing of 0.1 eV. The PAW data and the cutoff, of 627 eV, are the defaults of the DFT code."]}, "run_times": {"this_property": ["r²SCAN single point (10 atoms, 324 k-points, spin-polarised): 81 s on 4 vCPUs (Intel Xeon).", "NumPy and SciPy, dipolar sum over the spin density: 13 s on 4 vCPUs (Intel Xeon).", "r²SCAN single point with force-theorem magnetic anisotropy, continued from the converged state, 2 runs (10 atoms, 324 k-points, spin-polarised): 12 min (2,592-point k-mesh for the non-self-consistent bands) and 31 min (8,748-point k-mesh for the non-self-consistent bands) on 4 vCPUs (Intel Xeon).", "Together these used 2.9 vCPU-hours."]}}